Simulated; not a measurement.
{"material": "amorphous Si₅₅Ge₁₉Nb₁₅Ga₁₁ oxide", "family": "optical oxide films and glasses", "design": {"base": "Si", "second": "Ge", "second_percent": 19, "third": "Nb", "third_percent": 15, "fourth": "Ga", "fourth_percent": 11}, "nominal_atomic_percent": {"Ga": 3.64, "Ge": 6.29, "Nb": 4.97, "O": 66.89, "Si": 18.21}, "method": "One cell of this glass, which learned potentials quenched from the melt and DFT then relaxed. One cell's values scatter about the glass's. Springs kept the hot anions from pairing. So fast a quench leaves more disorder than a real glass has, and the composition may really crystallise or unmix. VASP then calculated the cells in r²SCAN+rVV10 at one k-point, without spin. A cell counts as relaxed if no force is over 0.15 eV/Å. A learned potential proposes how the ions follow a strain or a field, and directions in which it slides are pinned. That can leave one cell's modulus a fifth too high. The moduli are Voigt's averages, an upper bound. Neighbours are counted within 1.32 times the cation's usual distance to its three nearest anions, and their means are over the cations. The mean bond length averages each kind of bond's median. The formation energy is from the elements' crystals and molecules, whose runs had their own cutoff and k-meshes, with no correction. The electrons' responses are plain r²SCAN's. The spectrum is of independent electrons on a finer mesh, with the empty bands raised by HSE06's shift. Tauc's line is fitted where α is 30,000 to 200,000 per cm, and no gap is given where it ends well below the cells' lowest transitions. The index is at 633 nm, from ε∞ in a finite field, with that spectrum's dispersion.", "check_against_measurements": {"summary": "Against measurements on dense films and bulk glasses of oxides and oxynitrides, this method's mean error, and its root-mean-square error in a change, were: density 1% low and 5% (45 cases); Young's modulus 18% low and 21% (29 cases); index 1% high and 3% (34 cases); dielectric constant κ 3% low and 37% (76 cases); Tauc gap 13% low and 23% (31 cases, and 1 with no value). Over amorphous materials of all sorts, they were 1% high and 2% for 50 bond lengths, and 1% high and 13% for 53 coordination numbers. No formation energy or thermal conductivity was compared.", "properties": {"density": {"bar": "met", "least_change_taken_as_resolved": "12%"}, "Young's modulus": {"bar": "missed, with an error in a change of 21% (23% among films), against a bar of 11% and 64% for predicting no change", "least_change_taken_as_resolved": "26%"}, "refractive index": {"bar": "missed, with an error in a change of 4.1% among films, against a bar of 3.5% and 19% for predicting no change", "least_change_taken_as_resolved": "7%"}, "dielectric constant κ": {"bar": "missed, with an error in a change of 37% (45% among films), against a bar of 15% and 90% for predicting no change", "least_change_taken_as_resolved": "57%"}, "Tauc gap": {"bar": "missed, with an error in a change of 23%, against a bar of 9% and 39% for predicting no change", "least_change_taken_as_resolved": "26%"}, "mean bond length": {"bar": "missed, with an error in a change of 2.7% among films, against a bar of 2% and 22% for predicting no change", "least_change_taken_as_resolved": "4%"}, "mean coordination number": {"bar": "missed, with an error in a change of 13% (15% among films), against a bar of 10% and 69% for predicting no change", "least_change_taken_as_resolved": "17%"}}}, "atoms_in_the_cell": {"Ga": 3, "Ge": 6, "Nb": 5, "O": 65, "Si": 18}, "density_g_per_cm3": 2.925, "youngs_modulus_gpa": 50.561, "mean_coordination": 4.094, "mean_bond_length_angstrom": 1.711, "formation_energy_ev_per_atom": -2.613, "static_dielectric_constant": 5.33, "refractive_index": 1.593, "tauc_gap_ev": 5.105, "bulk_modulus_gpa": 40.241, "shear_modulus_gpa": 19.588, "electronic_dielectric_constant": 2.488, "hse06_gap_between_levels_at_gamma_ev": 4.99, "failures": [], "structure_from_the_learned_potential": {"cubic_cell_side_angstrom": 11.463, "positions_angstrom": {"Ga": [[0.609, 3.755, 8.051], [0.653, 6.393, 0.217], [5.138, 10.863, 1.431]], "Ge": [[3.595, 4.748, 4.741], [8.539, 6.634, 4.598], [7.455, 7.618, 10.159], [4.355, 10.669, 9.645], [6.554, 8.469, 5.963], [5.495, 1.86, 9.059]], "Nb": [[10.673, 3.736, 10.927], [8.323, 0.845, 6.539], [0.486, 3.378, 4.945], [1.089, 11.391, 3.741], [4.015, 9.285, 3.975]], "O": [[2.278, 3.564, 4.697], [2.175, 2.408, 0.13], [2.582, 6.906, 9.914], [1.277, 0.754, 1.982], [2.591, 8.609, 5.142], [2.076, 4.714, 8.263], [10.888, 6.641, 8.27], [2.365, 7.8, 7.559], [4.955, 3.862, 5.334], [6.485, 4.687, 7.305], [11.414, 7.731, 10.693], [9.591, 6.585, 3.198], [6.763, 6.77, 8.845], [8.802, 4.001, 10.833], [7.681, 8.985, 7.168], [0.904, 2.368, 6.798], [6.327, 4.87, 11.016], [7.485, 9.331, 9.785], [4.44, 2.038, 10.408], [3.74, 5.174, 3.087], [3.034, 6.044, 5.725], [2.963, 10.78, 3.617], [6.977, 2.721, 9.448], [4.396, 5.751, 8.464], [7.991, 11.237, 5.264], [4.468, 3.234, 1.215], [8.399, 11.263, 8.152], [4.881, 2.564, 7.599], [4.141, 9.01, 9.101], [1.562, 9.427, 9.466], [2.939, 0.108, 9.101], [11.212, 4.629, 6.565], [7.108, 2.348, 6.277], [11.124, 2.23, 0.491], [5.51, 0.96, 2.125], [7.554, 5.167, 4.51], [5.275, 9.508, 5.418], [10.89, 3.041, 9.213], [6.422, 3.201, 3.051], [11.177, 4.573, 3.709], [4.376, 10.535, 11.361], [1.882, 6.398, 1.504], [5.348, 9.647, 2.665], [3.626, 7.748, 2.936], [9.424, 6.57, 6.092], [4.452, 6.276, 0.881], [9.053, 6.947, 10.195], [10.191, 1.162, 6.494], [0.015, 10.124, 3.401], [6.96, 2.544, 0.592], [8.872, 4.118, 2.518], [9.854, 9.018, 8.759], [3.395, 4.475, 10.56], [0.133, 1.828, 4.151], [0.571, 7.012, 5.859], [7.511, 8.018, 4.566], [5.672, 7.056, 6.507], [5.681, 0.117, 8.929], [10.744, 5.282, 1.129], [6.74, 5.608, 2.06], [6.638, 7.427, 0.188], [0.435, 0.149, 8.3], [0.567, 4.927, 10.541], [1.021, 11.421, 5.718], [0.934, 0.159, 10.867]], "Si": [[1.437, 11.048, 9.44], [8.376, 9.673, 8.453], [7.373, 4.494, 3.043], [3.602, 3.078, 11.314], [3.368, 6.413, 2.078], [3.058, 5.434, 9.304], [5.81, 6.076, 7.791], [7.26, 3.546, 10.826], [5.807, 2.463, 1.742], [0.293, 0.821, 6.843], [1.041, 1.324, 0.524], [10.12, 5.162, 2.603], [10.882, 6.263, 6.695], [2.658, 8.3, 9.041], [2.149, 7.377, 6.034], [10.359, 7.621, 9.49], [6.016, 6.014, 0.684], [5.879, 3.38, 6.581]]}}, "structure_relaxed_by_dft": {"cubic_cell_side_angstrom": 11.466, "positions_angstrom": {"Ga": [[0.6, 3.763, 8.056], [0.659, 6.391, 0.206], [5.157, 10.835, 1.436]], "Ge": [[3.608, 4.756, 4.733], [8.529, 6.635, 4.597], [7.471, 7.617, 10.159], [4.363, 10.657, 9.638], [6.552, 8.482, 5.973], [5.485, 1.865, 9.063]], "Nb": [[10.667, 3.746, 10.931], [8.329, 0.852, 6.574], [0.5, 3.382, 4.942], [1.11, 11.392, 3.744], [4.019, 9.3, 3.977]], "O": [[2.292, 3.567, 4.66], [2.171, 2.406, 0.133], [2.582, 6.909, 9.922], [1.263, 0.76, 1.986], [2.611, 8.608, 5.146], [2.07, 4.725, 8.255], [10.908, 6.645, 8.257], [2.347, 7.785, 7.561], [4.958, 3.865, 5.339], [6.486, 4.695, 7.312], [11.421, 7.734, 10.683], [9.584, 6.588, 3.195], [6.747, 6.779, 8.859], [8.796, 4.004, 10.851], [7.681, 8.982, 7.183], [0.922, 2.374, 6.799], [6.315, 4.868, 11.014], [7.489, 9.335, 9.795], [4.44, 2.036, 10.422], [3.775, 5.205, 3.087], [3.026, 6.035, 5.729], [2.988, 10.803, 3.605], [6.974, 2.718, 9.452], [4.39, 5.751, 8.463], [7.976, 11.214, 5.329], [4.457, 3.25, 1.221], [8.413, 11.275, 8.18], [4.867, 2.582, 7.607], [4.143, 9.002, 9.074], [1.569, 9.434, 9.464], [2.949, 0.112, 9.114], [11.212, 4.627, 6.559], [7.112, 2.353, 6.3], [11.114, 2.235, 0.484], [5.464, 0.956, 2.114], [7.542, 5.165, 4.518], [5.27, 9.52, 5.435], [10.877, 3.045, 9.215], [6.41, 3.194, 3.059], [11.178, 4.574, 3.712], [4.405, 10.495, 11.356], [1.889, 6.378, 1.499], [5.386, 9.63, 2.684], [3.603, 7.779, 2.918], [9.419, 6.562, 6.09], [4.46, 6.304, 0.873], [9.065, 6.928, 10.165], [10.196, 1.176, 6.5], [0.061, 10.101, 3.4], [6.942, 2.545, 0.597], [8.869, 4.113, 2.53], [9.86, 9.02, 8.754], [3.387, 4.473, 10.56], [0.139, 1.827, 4.162], [0.567, 7.015, 5.838], [7.508, 8.028, 4.57], [5.672, 7.059, 6.507], [5.681, 0.117, 8.915], [10.743, 5.287, 1.125], [6.734, 5.599, 2.063], [6.677, 7.42, 0.2], [0.446, 0.16, 8.301], [0.577, 4.922, 10.534], [1.017, 11.416, 5.72], [0.938, 0.161, 10.872]], "Si": [[1.442, 11.057, 9.444], [8.381, 9.679, 8.463], [7.365, 4.486, 3.05], [3.596, 3.081, 11.321], [3.377, 6.432, 2.072], [3.053, 5.436, 9.306], [5.805, 6.082, 7.796], [7.254, 3.545, 10.832], [5.789, 2.46, 1.747], [0.296, 0.831, 6.842], [1.027, 1.331, 0.526], [10.119, 5.163, 2.605], [10.885, 6.264, 6.683], [2.655, 8.297, 9.035], [2.147, 7.373, 6.03], [10.371, 7.621, 9.475], [6.021, 6.017, 0.682], [5.881, 3.385, 6.589]]}}, "run_times": ["melt and quench on the learned potential PET-MAD-S 1.6 (with VASP's single points, to correct its pressure), 6 runs (96 to 103 atoms): 5,568 to 6,860 s each on 4 vCPUs (AMD EPYC).", "r²SCAN+rVV10 relaxation in VASP, 6 runs (96 to 103 atoms): 470 to 1,512 s each on 16 vCPUs (AMD EPYC, Intel Xeon).", "r²SCAN response to a field in VASP, 4 runs (97 to 103 atoms): 1,507 to 3,662 s each on 16 vCPUs (AMD EPYC, Intel Xeon).", "r²SCAN response to a field in VASP (again, by damped steps, as the Born charges had missed their sum rule), 3 runs (97 to 99 atoms): 2,637 to 4,235 s each on 16 vCPUs (AMD EPYC).", "r²SCAN+rVV10 force constants in VASP, 4 runs (97 to 103 atoms): 986 to 1,638 s each on 16 vCPUs (AMD EPYC).", "r²SCAN+rVV10 elastic constants in VASP, 6 runs (96 to 103 atoms): 1,641 to 2,510 s each on 16 vCPUs (AMD EPYC, Intel Xeon).", "HSE06 levels in VASP, 4 runs (97 to 103 atoms): 176 to 375 s each on 16 vCPUs (AMD EPYC, Intel Xeon).", "r²SCAN optical spectrum in VASP, 4 runs (97 to 103 atoms): 704 to 1,586 s each on 16 vCPUs (AMD EPYC, Intel Xeon)."]}